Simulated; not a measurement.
{"property": "formation energy and charge levels of a defect in a 2D semiconductor or insulator", "host": "monolayer SnS₂ (1T)", "formula": "SnS2", "defect": "an interstitial of Cr inside the layer", "symbol": "Cr_i", "series": ["Interstitials in monolayer SnS₂, with what is put in changing", "Monolayers with Cr as an interstitial, with the host changing"], "method": "Plane-wave PAW DFT in our DFT code, on a free-standing monolayer that repeats only in its plane, with no symmetry and no vibrations. r²SCAN+rVV10 made 107 rough relaxations in a cell of 36 sites at one k-point, from different sites, remade bonds, random moves and net spins, and from the lowest neutral shapes among 120 relaxations in a learned potential. The search had no starts from the learned potential PET-MAD. In 3,051 other cases its starts gave a neutral form over 0.1 eV (4% of a typical gap) below the other first starts' in 1.0%, and such a form of another defect in 2.4%. That test covered only neutral states. r²SCAN+rVV10 relaxed the lowest few at each charge in the main cell of 108 sites at Γ, and HSE06, which has no dispersion here, relaxed the lowest few of those, and each charge's shape at the next. r²SCAN+rVV10 also tried HSE06's lowest. rev-vdW-DF2 relaxed only r²SCAN+rVV10's lowest, or failing that HSE06's. Each of these three functionals has its own lattice, which is held. Forces were brought under 0.025 eV/Å. The charges from −2 to +2 were tried. The screened hybrid is a single point on HSE06's structure. It is r²SCAN with a share of exact exchange that follows the sheet's calculated screening, from 13% at short range to 100% at long range. Spin–orbit coupling is only in the values that name it, which are single points with any moment along the normal. Each listed charge's lowest state in the main cell was tested by our DFT code's search for lower electronic states. A charged cell is corrected to a lone defect by our own form of the dielectric-slab correction (after Komsa and others, Phys. Rev. X 4, 031044), with r²SCAN+rVV10's static polarisabilities and the far atoms' potentials.", "lab_check_and_known_error": "This kind missed its lab check for levels, sites and ionisation energies, and passed it for the type of doping. The levels were measured by tunnelling in Mo and W dichalcogenides on substrates, while these sheets are free, and are themselves uncertain by 0.1 to 0.35 eV. With spin–orbit shifts added, HSE06's one-electron levels missed 21 measured depths by 0.30 eV on average (14% of the gap, against a mark of 10%), mostly by being shallower, and ordered 87% of clearly different pairs rightly. Its charge transition levels missed 12 by 0.29 eV (15%), the screened hybrid's by 0.27 (14%), and both ordered only 55% rightly. HSE06 had the measured type of doping in 24 of 26 cases, and the site, shape or spin in 10 of 14, some of them measured on thicker crystals, and two hosts' ionisation energies missed by 3% on average. Before doubtful measurements were set aside those were 25 of 29, 10 of 15 and, for three hosts, 6%. No formation energy was checked against a measurement. In r²SCAN+rVV10, and mostly in Mo and W dichalcogenides, a cell about twice as large moved formation energies and levels by 0.02 eV on average (under 1% of the mean energy or gap), though a shallow carrier's can move by 0.2. In that functional VASP repeated 49 formation energies to 0.02 eV on average (0.7% of their mean size), and 99 levels to under 0.01 eV (0.3% of the gap). In 59 cases from across this kind, a search with three times the starts found an HSE06 state that was over 0.1 eV lower (4% of a typical gap) at 10 of 195 charges, by up to 0.85 eV, though at none in a Mo or W dichalcogenide.", "definitions": "A defect counts as named while its guests stay near their sites and no other atom leaves its own by most of a bond. Other defects of the same atoms, such as swaps, weren't searched in full. Charge transition levels are thermodynamic, between the lowest shapes and spins found at each charge, and include the weakly screened energy of charging a sheet in vacuum. Of the band gaps, only the screened hybrid's and G₀W₀'s have that energy too, so a level just beyond another method's edge (a negative depth) can be inside a free sheet's gap. The screened hybrid's depths can be a few tenths of an eV too large, as its gap is mostly wider than G₀W₀'s and lacks spin–orbit coupling. A substrate or a dielectric would narrow the gap, and make donors and acceptors shallower. A carrier spreads over the cell if its mean weight on the outer half of the atoms is over 60% of that on all. A charge that is only such a carrier isn't counted, and a method that doesn't hold a charge has no value for its levels. A defect that is positive at mid-gap acts as a donor, and one that is negative as an acceptor, while a neutral one may still be a deep trap. There two charges are given where a level lies within 0.1 eV, and a neutral defect's spread carrier counts as given up. The screening length is 2π times the in-plane polarisability. One-electron levels are Kohn–Sham eigenvalues above that method's valence band, aligned by the far atoms with no charge correction. They're among the ten bands on either side of the last filled one, less those that spread over the cell. Without spin or spin–orbit coupling each holds two electrons. HSE06's solid reservoirs have r²SCAN+rVV10's cells, which are scaled to its own minimum unless they hold layers, chains or molecules. In a limit that is rich in one of the host's elements, the monolayer sets the other's, and no further compound is considered. A method in which the monolayer is unstable against its elements has no such limits. Heights count from the bent sheet, and nearest atoms are in Å from the defect's middle, with z along the normal. Moments are Hirshfeld's. A small v is a vacancy.", "notes": ["The functionals differ over magnetic metals, and HSE06 suits them least, so formation energies from metallic Cr are less sure, though the levels don't rest on that. In HSE06, r²SCAN+rVV10 and rev-vdW-DF2 that metal has 3.2, 2.4 and 0.7 μB, and a cohesion of 2.8, 3.7 and 4.3 eV an atom.", "In HSE06 and r²SCAN+rVV10 neutral Cr_i is metastable, since the same atoms are lower as another defect, which is described at the end. No barrier between them was calculated, and no other neutral value is of that form.", "Cr_i(0) has another spin within 0.05 eV in HSE06, so its spin is undecided.", "At the charge -2, HSE06 didn't hold a further electron at the defect.", "The charge +3 wasn't tried, and may be stable too.", "This interstitial is highly metastable, and pushes one of the host's atoms off its site at only some charges. Each form is the lowest that stayed inside the sheet, so its levels and its stable and mid-gap charges may join different centres, and depend on which forms count."], "host_values": {"lattice_constants_Å": {"HSE06": [3.66], "r²SCAN+rVV10": [3.655], "rev-vdW-DF2": [3.683]}, "bonds_in_HSE06_Å": {"Sn–S": [2.56]}, "band_gap_eV": {"HSE06": 2.52, "screened hybrid": 3.58, "r²SCAN+rVV10": 1.95, "rev-vdW-DF2": 1.48, "r²SCAN+rVV10 with spin–orbit coupling": 1.96, "G₀W₀ from r²SCAN, on HSE06's structure": 3.38}, "valence_band_from_the_vacuum_eV": {"HSE06": -7.44, "screened hybrid": -8.03, "r²SCAN+rVV10": -7.11, "rev-vdW-DF2": -6.95, "r²SCAN+rVV10 with spin–orbit coupling": -7.11}, "static_screening_length_in_r²SCAN+rVV10_Å": 46.2, "carriers_trapped_by_the_perfect_sheet": {"about": "In the same cells and methods, the sheet with no defect was searched for a pair of holes or of electrons that traps itself, from joined atoms and broken bonds, and in HSE06 for a single carrier, from a few distortions. A positive depth means that they are lower trapped than in the band, and a negative one that the state is metastable. No barrier to trapping was calculated, and none of this was checked against a measurement.", "states": [{"carriers": "two holes", "structure_in_HSE06": "Of the host's atoms, these have drawn together: S–S from 3.66 to 2.11 Å. Of the host's atoms, these have drawn apart: S–Sn from 2.56 to 3.73 Å and S–Sn from 2.56 to 3.74 Å. The sheet bends by 0.2 Å across the cell.", "transition": "(+2/0)", "above_the_valence_band_eV": {"HSE06": 0.08, "screened hybrid": 0.51, "r²SCAN+rVV10": -0.37}}]}, "formation_energy_eV_per_formula_unit": {"HSE06": -1.36, "r²SCAN+rVV10": -1.38, "rev-vdW-DF2": -1.11}}, "formation_energy_when_neutral_eV": {"caution": "Some of these results are doubtful; see the notes after them.", "from bcc Cr": {"HSE06": 1.43, "r²SCAN+rVV10": 1.47, "rev-vdW-DF2": 1.23}, "notes_on_the_results": {"caution": ["At the charge 0 the same atoms were 2.5 eV lower as another defect, in HSE06, which isn't counted."]}}, "energy_released_as_the_free_neutral_atom_joins_the_sheet_eV": {"HSE06": 1.38, "r²SCAN+rVV10": 2.28, "rev-vdW-DF2": 3.11}, "charge_with_the_Fermi_level_at_mid_gap": {"HSE06": "+1", "screened hybrid": "+1", "r²SCAN+rVV10": "+1", "rev-vdW-DF2": "+1 or 0"}, "charges_stable_within_the_gap": {"HSE06": [2, 1, 0, -1], "screened hybrid": [2, 1, 0, -1]}, "charge_transition_levels": [{"transition": "(+2/+1)", "caution": "Some of these results are doubtful; see the notes after them.", "from_the_vacuum_eV": {"HSE06": -6.51, "screened hybrid": -6.72, "r²SCAN+rVV10": -6.87, "rev-vdW-DF2": -7.07, "r²SCAN+rVV10 with spin–orbit coupling": -6.87}, "above_the_valence_band_eV": {"HSE06": 0.93, "screened hybrid": 1.31, "r²SCAN+rVV10": 0.24, "rev-vdW-DF2": -0.12, "r²SCAN+rVV10 with spin–orbit coupling": 0.24}, "below_the_conduction_band_eV": {"HSE06": 1.59, "screened hybrid": 2.28, "r²SCAN+rVV10": 1.71, "rev-vdW-DF2": 1.61, "r²SCAN+rVV10 with spin–orbit coupling": 1.72}, "notes_on_the_results": {"caution": ["At the charge +2 the same atoms were 0.3 eV lower as another defect, in HSE06, which isn't counted. At the charge +1 the same atoms were 0.5 eV lower as another defect, in HSE06, which isn't counted."]}}, {"transition": "(+1/0)", "caution": "Some of these results are doubtful; see the notes after them.", "from_the_vacuum_eV": {"HSE06": -5.51, "screened hybrid": -5.6, "r²SCAN+rVV10": -5.79, "rev-vdW-DF2": -6.17, "r²SCAN+rVV10 with spin–orbit coupling": -5.79}, "above_the_valence_band_eV": {"HSE06": 1.94, "screened hybrid": 2.42, "r²SCAN+rVV10": 1.32, "rev-vdW-DF2": 0.77, "r²SCAN+rVV10 with spin–orbit coupling": 1.32}, "below_the_conduction_band_eV": {"HSE06": 0.59, "screened hybrid": 1.16, "r²SCAN+rVV10": 0.63, "rev-vdW-DF2": 0.71, "r²SCAN+rVV10 with spin–orbit coupling": 0.63}, "notes_on_the_results": {"caution": ["At the charge +1 the same atoms were 0.5 eV lower as another defect, in HSE06, which isn't counted. At the charge 0 the same atoms were 2.5 eV lower as another defect, in HSE06, which isn't counted."]}}, {"transition": "(0/-1)", "caution": "Some of these results are doubtful; see the notes after them.", "from_the_vacuum_eV": {"HSE06": -5.22, "screened hybrid": -5.23, "r²SCAN+rVV10": -5.12, "rev-vdW-DF2": -5.26, "r²SCAN+rVV10 with spin–orbit coupling": -5.12}, "above_the_valence_band_eV": {"HSE06": 2.23, "screened hybrid": 2.79, "r²SCAN+rVV10": 2.0, "rev-vdW-DF2": 1.69, "r²SCAN+rVV10 with spin–orbit coupling": 1.99}, "below_the_conduction_band_eV": {"HSE06": 0.3, "screened hybrid": 0.79, "r²SCAN+rVV10": -0.04, "rev-vdW-DF2": -0.21, "r²SCAN+rVV10 with spin–orbit coupling": -0.04}, "notes_on_the_results": {"caution": ["At the charge 0 the same atoms were 2.5 eV lower as another defect, in HSE06, which isn't counted."]}}], "agreement_of_the_methods": "HSE06, r²SCAN+rVV10 and rev-vdW-DF2 agree on the sign of the formation energy from the elements, and span 0.24 eV, or 16% of the largest. HSE06, screened hybrid, r²SCAN+rVV10 and rev-vdW-DF2 agree on its charge at mid-gap, though a level lies close to there. From the vacuum, the 4 functionals' (+2/+1) levels span 0.56 eV, or 22% of HSE06's gap. From the vacuum, the 4 functionals' (+1/0) levels span 0.66 eV, or 26% of HSE06's gap. From the vacuum, the 4 functionals' (0/-1) levels span 0.14 eV, or 6% of HSE06's gap.", "states": [{"charge": 2, "method": "HSE06", "net_spin_μB": 4, "structure": "One Sn lies 1.22 Å along the normal and 0.50 Å sideways from a site of Sn, with 4 S at 2.36 (×2), 2.41 and 2.51 Å and 1 Cr at 2.99 Å. From it, that site's other neighbours are 2 S at 4.11 Å. One Cr lies 1.43 Å along the normal and 0.69 Å sideways from a site of Sn, with 4 S at 2.32 (×2), 2.51 and 2.58 Å and 1 Sn at 2.99 Å. The sheet bends by 0.4 Å across the cell.", "largest_moments_μB": ["Cr 3.65", "S 0.06"], "Bader_charges_e": ["Sn +1.58", "Cr +1.22"], "one_electron_levels_in_the_gap_eV": {"HSE06": ["0.10: up, filled, 78% on S, 15% on Cr, 7% on Sn", "0.15: up, filled, 50% on S, 45% on Cr, 5% on Sn", "2.30: up, empty, 61% on S, 34% on Sn", "2.45: up, empty, 61% on S, 31% on Sn, 8% on Cr", "2.34: down, empty, 63% on S, 36% on Sn"], "r²SCAN+rVV10 with spin–orbit coupling": ["0.02: filled", "0.37: filled", "0.66: filled", "1.68: empty", "1.76: empty", "1.79: empty", "1.88: empty"]}, "charge_correction_eV": 2.5, "nearest_atoms": ["Sn 0.00 -0.56 1.23", "Cr 0.00 0.62 -1.52", "S 0.00 -1.82 -0.94", "S 0.00 1.80 0.77", "S 2.26 1.03 -1.80", "S -2.26 1.03 -1.80", "S -2.17 -1.22 1.88", "S 2.17 -1.22 1.88", "Sn -2.03 3.14 -0.44", "Sn 2.03 3.14 -0.43", "S 0.00 4.05 -1.73", "Sn -1.94 -3.29 0.25", "Sn 1.95 -3.29 0.25", "S 0.00 -4.23 1.59", "Sn 3.82 -0.02 -0.07", "Sn -3.82 -0.02 -0.07"]}, {"charge": 1, "method": "HSE06", "net_spin_μB": 3, "structure": "One Cr lies 1.26 Å from the sheet's middle plane, with 4 S at 2.30 (×2), 2.41 and 2.50 Å and 3 Sn at 2.53 and 2.89 (×2) Å. Of the host's atoms, these have drawn apart: S–Sn from 2.56 to 3.29 Å (×2). The sheet bends by 0.2 Å across the cell.", "largest_moments_μB": ["Cr 2.96", "S 0.06", "Sn -0.06", "S -0.05"], "Bader_charges_e": ["Cr +1.17"], "one_electron_levels_in_the_gap_eV": {"HSE06": ["0.27: up, filled, 71% on S, 24% on Cr, 5% on Sn", "0.35: up, filled, 68% on S, 17% on Cr, 15% on Sn", "0.66: down, filled, 62% on S, 25% on Sn, 13% on Cr"], "r²SCAN+rVV10 with spin–orbit coupling": ["0.04: filled", "0.22: filled", "0.42: filled", "0.60: filled", "0.69: filled"]}, "charge_correction_eV": 0.63, "nearest_atoms": ["Cr 0.00 0.00 -1.48", "S 1.45 -1.75 -1.84", "S -0.79 2.13 -1.83", "S -0.36 -0.21 0.88", "S -2.16 -1.25 -1.72", "Sn 1.93 1.11 -0.28", "Sn -0.39 -2.54 -0.17", "Sn -2.40 0.93 -0.17"]}, {"charge": 0, "method": "HSE06", "net_spin_μB": 2, "structure": "One Cr lies 0.98 Å from the sheet's middle plane, in line with a site of S on the sheet's far side along the normal, with 4 S at 2.28 and 2.41 (×3) Å and 3 Sn at 2.55 (×2) and 2.90 Å. Of the host's atoms, these have drawn apart: S–Sn from 2.56 to 3.03 Å, S–Sn from 2.56 to 3.10 Å and S–Sn from 2.56 to 3.12 Å.", "largest_moments_μB": ["Cr 2.58", "Sn -0.09", "Sn -0.08", "S -0.08", "S -0.06"], "Bader_charges_e": ["Cr +1.10"], "one_electron_levels_in_the_gap_eV": {"HSE06": ["0.11: up, filled, 85% on S, 8% on Cr, 7% on Sn", "0.27: up, filled, 80% on S, 15% on Cr, 6% on Sn", "0.58: up, filled, 65% on S, 23% on Cr, 12% on Sn", "0.96: up, filled, 67% on S, 21% on Cr, 12% on Sn", "1.24: down, filled, 60% on S, 26% on Sn, 14% on Cr", "1.32: down, filled, 65% on S, 24% on Sn, 11% on Cr"], "r²SCAN+rVV10 with spin–orbit coupling": ["0.30: filled", "0.55: filled", "0.73: filled", "1.08 (×2): filled", "1.17: filled", "1.83: empty"]}, "nearest_atoms": ["Cr 0.00 0.00 -1.04", "S -1.88 -1.05 -1.80", "S 0.41 0.25 1.32", "S 2.26 -0.63 -1.59", "S 0.56 2.29 -1.58", "Sn 0.18 -2.30 0.04", "Sn -1.90 1.33 0.04", "Sn 2.29 1.34 0.11"], "next_states_found": [{"higher_by_eV": {"HSE06": 0.04}, "net_spin_μB": 4, "structure": "One Cr lies 1.26 Å from the sheet's middle plane, with 4 S at 2.30 (×2), 2.41 and 2.46 Å and 3 Sn at 2.52 and 2.91 (×2) Å. Of the host's atoms, these have drawn apart: S–Sn from 2.56 to 3.32 Å (×2). The sheet bends by 0.2 Å across the cell."}]}, {"charge": -1, "method": "HSE06", "net_spin_μB": 3, "structure": "One Cr lies 0.88 Å from the sheet's middle plane, in line with a site of S on the sheet's far side along the normal, with 4 S at 2.35, 2.46 (×2) and 2.52 Å and 3 Sn at 2.54 (×2) and 2.83 Å. Of the host's atoms, these have drawn apart: S–Sn from 2.56 to 3.17 Å (×2), S–Sn from 2.56 to 3.18 Å and S–Sn from 2.56 to 3.19 Å.", "largest_moments_μB": ["Cr 3.12"], "Bader_charges_e": ["Cr +1.04"], "one_electron_levels_in_the_gap_eV": {"HSE06": ["0.08: up, filled, 92% on S, 8% on Sn", "0.34: up, filled, 72% on S, 21% on Cr, 7% on Sn", "0.65: up, filled, 73% on S, 21% on Cr, 6% on Sn", "0.96: up, filled, 60% on S, 25% on Cr, 15% on Sn", "1.18 (×2): up, filled, 60% on S, 30% on Cr, 11% on Sn", "0.11: down, filled, 92% on S, 8% on Sn", "0.27: down, filled, 91% on S, 7% on Sn", "1.43: down, filled, 67% on S, 24% on Sn, 9% on Cr", "1.47: down, filled, 62% on S, 27% on Sn, 12% on Cr"], "r²SCAN+rVV10 with spin–orbit coupling": ["0.09 (×3): filled", "0.23: filled", "0.65: filled", "0.85: filled", "1.00: filled", "1.27: filled", "1.33 (×2): filled", "1.52: filled"]}, "charge_correction_eV": 0.6, "nearest_atoms": ["Cr 0.00 0.00 -0.87", "S 1.83 -1.06 -1.90", "S -0.55 2.31 -1.54", "S -2.27 -0.68 -1.55", "S -0.56 0.32 1.56", "Sn -0.19 -2.27 0.24", "Sn 1.86 1.29 0.26", "Sn -2.29 1.32 0.14"]}], "lowest_neutral_shapes_of_the_search": [{"method": "r²SCAN+rVV10, roughly, in the small cell", "above_the_lowest_eV": 0.0, "net_spin_μB": 2, "structure": "One Cr lies 0.95 Å from the sheet's middle plane, in line with a site of S on the sheet's far side along the normal, with 4 S at 2.24, 2.40 (×2) and 2.42 Å and 3 Sn at 2.52 (×2) and 2.87 Å. Of the host's atoms, these have drawn apart: S–Sn from 2.57 to 3.03 Å, S–Sn from 2.57 to 3.07 Å and S–Sn from 2.57 to 3.08 Å."}, {"method": "r²SCAN+rVV10, roughly, in the small cell", "above_the_lowest_eV": 0.02, "net_spin_μB": 4, "structure": "One Cr lies 0.86 Å from the sheet's middle plane, in line with a site of S on the sheet's far side along the normal, with 4 S at 2.35 (×2) and 2.42 (×2) Å and 3 Sn at 2.51 and 2.63 (×2) Å. Of the host's atoms, these have drawn apart: S–Sn from 2.57 to 3.21 Å (×2)."}, {"method": "r²SCAN+rVV10, roughly, in the small cell", "above_the_lowest_eV": 0.37, "net_spin_μB": 2, "structure": "One Cr lies 1.12 Å from the sheet's middle plane, in a hollow, with 4 S at 2.28 (×2), 2.40 and 2.43 Å and 3 Sn at 2.51 and 2.83 (×2) Å. Of the host's atoms, these have drawn apart: S–Sn from 2.57 to 3.28 Å (×2)."}, {"method": "r²SCAN+rVV10, roughly, in the small cell", "above_the_lowest_eV": 0.67, "net_spin_μB": 0, "structure": "One Cr lies 0.15 Å from the sheet's middle plane, in line with a site of S on the sheet's far side along the normal, with 4 S at 2.05, 2.47 and 2.50 (×2) Å and 3 Sn at 2.49 (×2) and 2.50 Å. Of the host's atoms, these have drawn apart: S–Sn from 2.57 to 3.04 Å and S–Sn from 2.57 to 3.05 Å (×2)."}], "the_same_neutral_atoms_as_another_defect": {"lower_by_eV": {"HSE06": 2.48, "r²SCAN+rVV10": 2.43}, "method": "HSE06", "net_spin_μB": 2, "structure": "One Sn lies 1.64 Å beyond the sheet's outer plane of atoms, in line with a site of S on the sheet's far side along the normal, with 3 S at 2.59 (×2) and 2.64 Å. One Cr lies on a site of Sn, with 6 S at 2.41 (×2) and 2.45 (×4) Å."}, "run_times": ["r²SCAN+rVV10 single point in our DFT code (36 atoms): 12 s on 4 vCPUs (AMD EPYC).", "r²SCAN+rVV10 rough relaxations of the search, up to eight in turn, in our DFT code, 25 runs (37 atoms): 102 to 1,094 s each on 4 vCPUs (AMD EPYC 9755).", "relaxations with a learned potential, and not DFT (37 atoms): 7 s on one shared H100.", "r²SCAN+rVV10 single point in our DFT code, 6 runs (108 to 109 atoms): 27 to 153 s each on 16 vCPUs (AMD EPYC, AMD EPYC 9755, Intel Xeon 6975P-C).", "r²SCAN+rVV10 relaxation in our DFT code, 13 runs (109 atoms): 215 to 573 s each on 16 vCPUs (AMD EPYC 9755, Intel Xeon 6975P-C).", "HSE06 single point in our DFT code (108 atoms): 14 s on one H100.", "HSE06 relaxation in our DFT code, 15 runs (109 atoms): 16 to 43 s each on one H100.", "r²SCAN+rVV10 search for a lower electronic state in our DFT code, 6 runs (109 atoms): 334 to 389 s each on 16 vCPUs (AMD EPYC 9755).", "HSE06 search for a lower electronic state in our DFT code, 6 runs (109 atoms): 36 to 65 s each on one H100.", "screened hybrid single point in our DFT code (108 atoms): 26 s on one H200.", "screened hybrid single point with a search for a lower electronic state in our DFT code, 4 runs (109 atoms): 83 to 96 s each on one H100.", "rev-vdW-DF2 single point in our DFT code (108 atoms): 23 s on 16 vCPUs (AMD EPYC).", "rev-vdW-DF2 relaxation with a search for a lower electronic state in our DFT code, 4 runs (109 atoms): 257 to 368 s each on 16 vCPUs (AMD EPYC 9755, Intel Xeon 6975P-C).", "r²SCAN+rVV10 spin–orbit single point in our DFT code (108 atoms): 13 s on one H200.", "r²SCAN+rVV10 spin–orbit single point with a search for a lower electronic state in our DFT code, 4 runs (109 atoms): 28 to 48 s each on one H100."]}